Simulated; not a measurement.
{"formula": "GdCu(SeO3)2Cl", "space_group": "P-1", "property": "magnetic ground state among collinear orders", "method": {"name": "r²SCAN+U (U = 3 eV on Cu)", "program": "dft", "known_error": "It can choose the wrong order, or give one to a crystal that really has none, and on three antiferromagnets of divalent Cu in our tests, r²SCAN with a U made the strongest coupling 1.3 to 1.9 times the measured one. Its competing phases and elements may have used any of our builds. Put on one zero, their energies agreed within 0.13 meV per atom in nine of ten, but about one magnetic run in fifty ended in another state."}, "notes": ["The moments are spins alone, and a site's is that within a sphere whose radius is about 0.4 of its atom's shortest bond.", "A label such as Gd1 counts that element's sites, in the structure's order.", "In our tests on ten oxides and oxychlorides of divalent Cu, the gap in r²SCAN with a U missed measured ones by 0.4 eV on average, and was from 1.0 too narrow to 0.4 too wide."], "caution": "Some of these results are doubtful; see the notes after them.", "values": {"magnetic_order": "ferrimagnetic", "kind_of_order_is_decided_in_this_method": false, "net_moment_μB_per_formula_unit": 0.0, "site_moments_μB": {"Gd1": 6.89, "Gd2": -6.88, "Cu1": -0.68, "Cu2": 0.69, "Cl1": -0.07, "Cl2": 0.06, "O3": -0.04, "O5": 0.05, "O6": -0.06, "O7": 0.06, "O9": -0.07, "O10": 0.05}, "list_of_orders": [{"order": "spins opposed in none of the Cu1–Cu2 pairs at 3.50 Å, all of the Cu2–Cu2 pairs at 3.83 Å, none of the Cu1–Cu1 pairs at 3.88 Å and none of the Gd1–Gd2 pairs at 4.13 Å", "energy_meV_per_magnetic_atom": -1.1}, {"order": "spins opposed in none of the Cu1–Cu2 pairs at 3.50 Å, all of the Cu2–Cu2 pairs at 3.83 Å, all of the Cu1–Cu1 pairs at 3.88 Å and none of the Gd1–Gd2 pairs at 4.13 Å", "energy_meV_per_magnetic_atom": -1.0}, {"order": "the ground state's order (spins opposed in all of the Cu1–Cu2 pairs at 3.50 Å, none of the Cu2–Cu2 pairs at 3.83 Å, none of the Cu1–Cu1 pairs at 3.88 Å and all of the Gd1–Gd2 pairs at 4.13 Å)", "energy_meV_per_magnetic_atom": -1.0}, {"order": "Cu opposed to Gd", "energy_meV_per_magnetic_atom": -0.2}, {"order": "parallel spins", "energy_meV_per_magnetic_atom": 0}]}, "structure": {"cell": {"a": 7.05, "b": 9.174, "c": 12.031, "alpha": 70.33, "beta": 72.88, "gamma": 70.58}, "sites": [["Gd", "2i", 0.2338, 0.1129, 0.4298], ["Gd", "2i", 0.2476, 0.4161, 0.086], ["Cu", "2i", 0.0745, 0.6494, 0.3465], ["Cu", "2i", 0.4202, 0.8756, 0.1612], ["Se", "2i", 0.0329, 0.9073, 0.7476], ["Se", "2i", 0.0842, 0.2351, 0.9037], ["Se", "2i", 0.4429, 0.2348, 0.592], ["Se", "2i", 0.4717, 0.5641, 0.7478], ["Cl", "2i", 0.1061, 0.6206, 0.5388], ["Cl", "2i", 0.4374, 0.8547, 0.9681], ["O", "2i", 0.0167, 0.3521, 0.0016], ["O", "2i", 0.0088, 0.0003, 0.6017], ["O", "2i", 0.0673, 0.622, 0.1926], ["O", "2i", 0.111, 0.2196, 0.2356], ["O", "2i", 0.1277, 0.9605, 0.1746], ["O", "2i", 0.2021, 0.206, 0.6184], ["O", "2i", 0.3133, 0.2718, 0.8267], ["O", "2i", 0.3595, 0.3246, 0.2787], ["O", "2i", 0.3697, 0.596, 0.3018], ["O", "2i", 0.4366, 0.9274, 0.3067], ["O", "2i", 0.4564, 0.8557, 0.5236], ["O", "2i", 0.4563, 0.5074, 0.9006]], "relaxed_in": "r²SCAN+U (U = 3 eV on Cu)", "starting_structure": "a measured one from the Crystallography Open Database"}, "ground_state": {"method": "r²SCAN+U", "program": "dft", "energy_above_hull_meV_per_atom": 1}, "notes_on_the_results": {"notes": ["By their coarse meshes of k-points, the list's energies can be several meV off.", "The magnetic order is undecided, since the lowest states are too close to rank with confidence. One of them has a net moment of 7.0 μB per formula unit, and the values are for another. Its opposed Gd and Cu moments are equal, as in an antiferromagnet, and it counts as ferrimagnetic only because no symmetry relates their sites. Cu spins are opposed in all of the Cu1–Cu2 pairs at 3.50 Å and in none of the Cu2–Cu2 pairs at 3.83 Å. Gd spins are parallel out to 4.11 Å, and opposed in all of the Gd1–Gd2 pairs at 4.13 Å and in none of the Gd2–Gd2 pairs at 4.17 Å.", "This is the lowest state found from 45 collinear starts. The list's distances and energies, per Gd or Cu atom, are from rougher runs with fewer k-points, on the structure relaxed from parallel spins. With the full k-points, and relaxed only where that promised a gain, this state lies 1.0 meV per Gd or Cu atom below parallel spins. Relaxing this order promised next to no gain, so its structure is the one to which the parallel start relaxed. In the rougher runs, an opposed order at −0.7 meV per Gd or Cu atom has a gap in r²SCAN+U that is 0.17 eV wider than parallel spins'. The list leaves out further states, from −1.0 up.", "The electrons with a U may settle in several states, and this is the lowest that a search found in this cell."]}}